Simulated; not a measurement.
{"formula": "Hf3Zn2", "space_group": "P4/mmm", "property": "electric field gradients and quadrupole couplings", "method": {"name": "r²SCAN", "program": "dft", "known_error": "In our tests on 74 crystals, 83 quadrupole couplings of various elements lay typically 10% from the measured ones, and within 25% four times in five, though small ones can be far off."}, "notes": ["The gradients are for atoms at rest. Vzz is the tensor's principal value of largest size. A coupling is the size of eQVzz/h, for the isotope's tabulated quadrupole moment Q (Stone, IAEA, INDC(NDS)-0833, 2021). A site's number counts its element's sites in the structure's order.", "Spin–orbit coupling is left out, which can move the gradients at and beside Hf. In our tests it moved some heavy elements' by next to nothing, and Bi's in Bi₂Se₃ by over half."], "caution": "Some of these results are doubtful; see the notes after them.", "values": {"sites": {"Hf1": {"Vzz_1e21_V_per_m2": 0.49, "asymmetry": 0.0, "isotope": "177Hf", "quadrupole_coupling_size_MHz": 39.8, "highest_NQR_line_MHz": 8.53}, "Hf2": {"Vzz_1e21_V_per_m2": -0.92, "asymmetry": 0.0, "isotope": "177Hf", "quadrupole_coupling_size_MHz": 74.8, "highest_NQR_line_MHz": 16.0}, "Hf3": {"Vzz_1e21_V_per_m2": 1.5, "asymmetry": 0.0, "isotope": "177Hf", "quadrupole_coupling_size_MHz": 123, "highest_NQR_line_MHz": 26.3}, "Hf4": {"Vzz_1e21_V_per_m2": 5.96, "asymmetry": 0.0, "isotope": "177Hf", "quadrupole_coupling_size_MHz": 485, "highest_NQR_line_MHz": 104}, "Zn1": {"Vzz_1e21_V_per_m2": -0.07, "asymmetry": 0.0, "Vzz_axis": "along c", "isotope": "67Zn", "quadrupole_coupling_size_MHz": 0.201, "highest_NQR_line_MHz": 0.06}, "Zn2": {"Vzz_1e21_V_per_m2": -0.56, "asymmetry": 0.0, "Vzz_axis": "along c", "isotope": "67Zn", "quadrupole_coupling_size_MHz": 1.66, "highest_NQR_line_MHz": 0.499}}}, "structure": {"cell": {"a": 3.254, "c": 17.603}, "sites": [["Hf", "1a", 0, 0, 0], ["Hf", "1d", 0.5, 0.5, 0.5], ["Hf", "2g", 0, 0, 0.1887], ["Hf", "2g", 0, 0, 0.3811], ["Zn", "2h", 0.5, 0.5, 0.094], ["Zn", "2h", 0.5, 0.5, 0.2833]], "relaxed_in": "r²SCAN", "starting_structure": "a calculated one from the Alexandria database"}, "ground_state": {"method": "r²SCAN", "program": "dft", "energy_above_hull_meV_per_atom": 34, "magnetic_order": "none"}, "notes_on_the_results": {"notes": ["At Zn1, a coarser mesh of k-points changes the gradient by 13%.", "At Hf1, Hf2, Hf3 and Hf4, a coarser mesh of k-points may change the gradient by up to a quarter, or by 0.04 × 10²¹ V/m² where it is small."]}, "run_times": {"this_property": ["r²SCAN single point with electric field gradients (10 atoms, 2,166 k-points): 39 s on 16 vCPUs (Intel Xeon).", "r²SCAN single point with electric field gradients (10 atoms, 1,024 k-points): 56 s on 4 vCPUs (Intel Xeon).", "Together these used 14 vCPU-minutes."]}}